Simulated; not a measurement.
{"title": "A matched pair for the selective deposition of HfO₂: Hf(NMe₂)₄, with aniline as the inhibitor, on W(110) and on chlorinated Si₃N₄", "precursor": "Hf(NMe₂)₄ [tetrakis(dimethylamido)hafnium]", "inhibitor": "aniline", "co-reactant": "H₂O [water]", "series": ["Selective deposition: Hf(NMe₂)₄ [tetrakis(dimethylamido)hafnium], after aniline, on two surfaces. The first is bare W(110), and the second is each member in turn"], "method": "Plane-wave PAW DFT, on periodic slabs. Learned potentials quenched any glass and proposed the poses and paths, and r²SCAN+rVV10 refined the lowest, so it gives the structures, bond lengths and charges. The other functionals' energies are single points on those structures, with hybrids only where the slab has a gap. A lower pose or path may exist, and only a few sorts of first reaction were searched. On a layer those were up to three sorts at what is left of the surface, and one attack on the inhibitor.", "known_errors": "Such calculations failed our test of whether they predict a measured selectivity. A kinetic rule, which we fixed beforehand, turned their energies into a call of growth on one surface, on the other, or with no selectivity. It was right for 22 of 50 published cases (44%), where always saying “no selectivity” is right for 25. Of the 25 selective cases it got 6 and had 3 backwards, and it called 9 of the other 25 selective. Where all the functionals agreed it was right for 19 of 38. On 24 further cases it got 11, as does that same guess. This tests the slabs, the energies and that rule together, and says nothing of any one energy's accuracy. The simpler comparisons of rates that are given here weren't tested themselves, and neither they nor the methods' agreement should be read as a forecast of whether or where a film grows. Each surface is one small, ideal patch, which is taken to stay as it is. A rate is that of the most reactive site that was found, however scarce, so a face with few such sites can seem as reactive as one with many. Steps, grain boundaries, dirt, later reactions, the precursor's decomposition in the gas and the growth of nuclei are left out, so a ratio of first steps' rates isn't a film's selectivity. This method's transition states missed our check against measurements: r²SCAN+rVV10 put 18 of 19, mostly of small molecules on silicon and metals, lower against the gas than experiments do, and was off by 0.38 eV on average (76% of their mean size, or 3.7 decades in a rate at 250 °C), and rev-vdW-DF2 by 0.30 eV (59%). A second check judged r²SCAN+rVV10's mean errors by pass marks that we fixed beforehand. Its measurements are mostly of small molecules, and its desorptions mostly of weakly bound ones, near 200 K. The 55 free-energy barriers to desorption from metals were 22% off, mostly too high, which passes, but is no better than guessing one value for all (rev-vdW-DF2 was 30% off, mostly too low, and misses). Without Au and Ag r²SCAN+rVV10's error is 32%, which would miss. The 31 on bare oxides and graphite were 18% off, which passes (rev-vdW-DF2 was 29% off, and misses). The 20 prefactors of desorption were 1.5 decades off, mostly too high, which only just passes, but is no better than guessing one value for all. The 16 free-energy barriers to a first reaction on metals were 26% off, mostly too low, which misses (rev-vdW-DF2 was 26% off, mostly too low, and misses). The 14 free-energy barriers to a layer's decomposition on metals were 51% off, mostly too high, which misses, and is no better than guessing one value for all (rev-vdW-DF2 was 50% off, and misses). The worst was four times too high, in a perfect layer that left its fragments no free site, and 3 more layers gave no value. The 10 chances that a precursor reacts at a collision were 4.2 decades off, too high in 8, which misses, and is no better than guessing one value for all (rev-vdW-DF2 was 4.0 decades off, too high in 8, and misses). About half of those references are our estimates from the dose that saturates a face, whereas the calculation is for its best site. The 12 chances that H₂ or CH₄ reacts at a collision with a metal were 1.6 decades off, too high in 12, which passes (rev-vdW-DF2 was 1.0 decades off, too high in 10, and passes). The 43 full layers' densities were 27% off, which misses. On metals the outcome was right for 42 of 43 molecules that react on heating, and 18 of 27 that leave whole, which misses. Another 5 of its slowest cases hadn't ended. No rate was checked for a precursor of Mo, Ru or Hf, on a native oxide, or for any precursor on a layer.", "definitions": "Energies are electronic ones, in eV, with no zero-point term. A binding energy, a top and a reaction energy count from the surface and the molecule apart, and are negative where they lie lower. A reaction's top is its highest saddle, or what stands in for one, and its products may lie higher still. Its barrier is that top above the whole molecule's bound state, as it's given. No barrier was searched between that state and the gas or a path's start, so the desorption barrier is taken as the binding's size. A reaction's values are those of the site where its path was followed, and its product may lie lower at another. A table of the fastest reaction's rates takes each method's own fastest at each temperature. But on a layer each reaction's way in from the gas was followed too, and gives the top where it's the harder step. A layer's loss counts from the intact layer, with any co-reactant apart. It's that of one of the better-held molecules, so a weaker one may go sooner, and the last ones later. A method that has no value for it is given r²SCAN+rVV10's in the fates. Those and the uptakes are a freshly dosed layer's, before any co-reactant. A star marks what is bound to the surface, and ·H a molecule or ligand that has taken up a hydrogen.", "rates": {"about": "Rates are by transition-state theory, from each named method's energies on r²SCAN+rVV10's structures, with a value for each temperature. The spread is the range of the methods' logarithms. rev-vdW-DF2 and optB88-vdW are close kin, so their agreement shows little. Gases are ideal, with their translation, rigid rotation, symmetry number and spin. Calculated vibrations are r²SCAN+rVV10's harmonic ones, of the whole molecule and of the surface's light atoms that it engages. A small imaginary one counts as real, and any under 50 cm⁻¹ is raised to that. Estimated vibrations come from a rule of ours, which turns a gas's rigid motions into soft vibrations and is fitted to calculated ones, so their prefactors are only typical ones. On 919 calculated states, most of them outside that fit, it misses the free energy's thermal part by 12% on average (about 13-fold in a rate at 280 °C), and by far more with bulky ligands, so it's shifted to match a like calculated state where there is one. For a bulky precursor that is bonded or reacting on an insulator's layer, that shift instead comes from fits of ours to how tightly its structure is held, made on about 4,000 calculated states. With each face left out in turn, they miss those states' thermal part by 5% on average (about threefold in a rate at 250 °C). They're less sure in the most crowded states, and at a top that is no saddle. On a conductor's layer the same fits are used, and are less sure, since they were made on insulators. They're corrected there by half of their mean miss on the clean face, for that precursor or else for others. Every site is taken to cover 0.2 nm², to match the calculated one, to ignore its neighbours and to trap each molecule that strikes it while it's empty. Desorption follows from that by detailed balance. “At once” marks a constant over kT/h, about 10¹³ s⁻¹, where this theory fails and no spread is given. A reaction's rate is how fast an unreacted site is converted for good, if that were its only reaction. A product can fall back until its by-product leaves, or until a further step uses it up, which is assumed to take a second. Only the time that a site spends unreacted is counted, so a rate can exceed that step's. A layer's group that leaves as a molecule counts as lost only once it's in the gas. An H atom that splits off an arriving molecule on a metal is assumed not to return. The rate includes the wait for a molecule, so it can't exceed the collisions, and methods that all reach that limit may still differ on the barrier. Tunnelling, other conformers and a weakly bound molecule's free gliding are left out, so the spread isn't the whole error. These are single steps on an ideal face, and not rates of growth.", "celsius": [150, 250, 350], "pressures_Pa": {"precursor": 10, "inhibitor": 100, "co-reactant": 100}}, "surfaces": {"W(110)": {"is": "bare W(110)", "work_function_eV": {"r²SCAN+rVV10": 4.99}}, "chlorinated Si₃N₄": {"is": "β-Si₃N₄(0001) with 6.0 Cl and 6.0 NH per nm²", "note": "The crystal's own narrow channels run straight through the slab, to its held back. Its lowest empty level lies at its back.", "slab's_band_edges_from_the_vacuum_eV": {"r²SCAN+rVV10": {"highest_filled": -6.46, "lowest_empty": -1.82}, "HSE06-D3(BJ)": {"highest_filled": -7.08, "lowest_empty": -2.04}}}}, "precursor_on_the_clean_surfaces": {"W(110)": {"cell": "1.13 nm², 64 atoms before the gas, 3×3 k-points and 510 eV", "whole_molecule": {"held_by": "3 bonds between its Hf and the face's W and 3 bonds between its N and the face's W", "shortest_distances_Å": {"its Hf to the face's W": 2.97, "its N to the face's W": 2.3}, "its_most_stretched_bond": "Hf–N, by 7%", "bader_charge_of_the_bound_molecule_e": -0.37, "binding_energy_eV": {"r²SCAN+rVV10": -4.02, "rev-vdW-DF2": -3.41, "optB88-vdW": -3.36, "spread": "0.66 eV (16%)"}, "vibrations": "calculated", "desorption": {"log10_prefactor_per_second_at_250_C": 23.8, "log10_rate_constant_per_second": {"r²SCAN+rVV10": [-23.7, -14.6, -8.5], "rev-vdW-DF2": [-16.6, -8.8, -3.6], "optB88-vdW": [-15.9, -8.3, -3.2], "spread": [7.8, 6.3, 5.3]}}}, "fastest_reaction_by_r²SCAN+rVV10_at_250_C": {"equation": "Hf(NMe₂)₄ → C₈H₂₃HfN₄* + H*, by C–H scission", "sort": "scission of one of its C–H bonds", "lengths_at_its_top_Å": {"C–H, parting": 1.48}, "bader_charge_of_the_gas's_atoms_at_its_end_e": -1.24, "barrier_eV": {"r²SCAN+rVV10": 0.4, "rev-vdW-DF2": 0.37, "optB88-vdW": 0.44, "spread": "0.07 eV (18%)"}, "top_eV": {"r²SCAN+rVV10": -3.62, "rev-vdW-DF2": -3.04, "optB88-vdW": -2.92, "spread": "0.70 eV (19%)"}, "reaction_energy_eV": {"r²SCAN+rVV10": -4.89, "rev-vdW-DF2": -4.13, "optB88-vdW": -3.96, "spread": "0.93 eV (19%)"}, "vibrations": "calculated", "log10_prefactor_per_second_at_250_C": 13.2}, "log10_rate_of_the_fastest_reaction_per_site_per_second": {"r²SCAN+rVV10": [4.1, 4.1, 4.0], "rev-vdW-DF2": [4.1, 4.1, 4.0], "optB88-vdW": [4.1, 4.1, 4.0], "spread": [0.0, 0.0, 0.0]}, "other_reactions": [{"equation": "Hf(NMe₂)₄ → Hf(NMe₂)₃* + NMe₂*", "doubts": ["Some of these results are doubtful; see the notes after them."], "r²SCAN+rVV10": {"top_eV": -3.58, "reaction_energy_eV": -4.24}, "notes_on_the_results": {"doubts": ["At 250 °C its product mostly falls back.", "One of its bonds parts where no saddle was located, so its saddle is that of another stage."]}}]}, "chlorinated Si₃N₄": {"cell": "1.50 nm², 141 atoms before the gas, 1×1 k-points and 510 eV", "whole_molecule": {"held_by": "no bond or hydrogen bond, going by distances", "shortest_distances_Å": {"its H to the face's Cl": 2.81}, "bader_charge_of_the_bound_molecule_e": 0.01, "binding_energy_eV": {"r²SCAN+rVV10": -0.61, "rev-vdW-DF2": -0.52, "optB88-vdW": -0.79, "HSE06-D3(BJ)": -0.69, "ωB97M-V": -0.69, "spread": "0.27 eV (44%)"}, "vibrations": "calculated", "desorption": {"log10_rate_constant_per_second": {"r²SCAN+rVV10": ["at once", "at once", "at once"], "rev-vdW-DF2": ["at once", "at once", "at once"], "optB88-vdW": [11.0, 12.6, "at once"], "HSE06-D3(BJ)": [12.2, "at once", "at once"], "ωB97M-V": [12.1, "at once", "at once"]}}}, "fastest_reaction_by_r²SCAN+rVV10_at_250_C": {"equation": "Cl* + Hf(NMe₂)₄ → NMe₂* + HfCl(NMe₂)₃", "sort": "a swap of its NMe₂ for the face's Cl", "lengths_at_its_top_Å": {"Cl–Si, parting": 2.32, "Hf–Cl, forming": 2.73, "N–Si, forming": 2.37}, "barrier_eV": {"r²SCAN+rVV10": 2.0, "rev-vdW-DF2": 2.03, "optB88-vdW": 2.03, "HSE06-D3(BJ)": 2.09, "ωB97M-V": 1.94, "spread": "0.15 eV (7%)"}, "top_eV": {"r²SCAN+rVV10": 1.39, "rev-vdW-DF2": 1.51, "optB88-vdW": 1.24, "HSE06-D3(BJ)": 1.41, "ωB97M-V": 1.25, "spread": "0.27 eV (19%)"}, "reaction_energy_with_the_by_product_in_the_gas_eV": {"r²SCAN+rVV10": -0.88, "rev-vdW-DF2": -0.76, "optB88-vdW": -0.81, "HSE06-D3(BJ)": -0.83, "ωB97M-V": -0.94, "spread": "0.18 eV (20%)"}, "desorption_barrier_of_the_by_product_eV": {"r²SCAN+rVV10": 0.56, "rev-vdW-DF2": 0.5, "optB88-vdW": 0.72, "HSE06-D3(BJ)": 0.66, "ωB97M-V": 0.64, "spread": "0.22 eV (39%)"}, "vibrations": "calculated", "log10_prefactor_per_second_at_250_C": 8.6}, "log10_rate_of_the_fastest_reaction_per_site_per_second": {"r²SCAN+rVV10": [-24.7, -21.2, -18.9], "rev-vdW-DF2": [-26.1, -22.4, -19.9], "optB88-vdW": [-22.9, -19.8, -17.7], "HSE06-D3(BJ)": [-24.9, -21.4, -19.0], "ωB97M-V": [-23.1, -19.9, -17.8], "spread": [3.2, 2.6, 2.2]}}}, "inhibitor_on_the_clean_surfaces": {"W(110)": {"cell": "1.13 nm², 64 atoms before the gas, 3×3 k-points and 510 eV", "whole_molecule": {"held_by": "10 bonds between its C and the face's W and 1 bond between its N and the face's W", "shortest_distances_Å": {"its C to the face's W": 2.19, "its N to the face's W": 2.28}, "its_most_stretched_bond": "C–C, by 6%", "bader_charge_of_the_bound_molecule_e": -1.12, "binding_energy_eV": {"r²SCAN+rVV10": -3.68, "rev-vdW-DF2": -3.2, "optB88-vdW": -2.91, "spread": "0.77 eV (21%)"}, "vibrations": "calculated", "desorption": {"log10_prefactor_per_second_at_250_C": 19.5, "log10_rate_constant_per_second": {"r²SCAN+rVV10": [-24.6, -16.1, -10.4], "rev-vdW-DF2": [-18.8, -11.5, -6.5], "optB88-vdW": [-15.3, -8.7, -4.2], "spread": [9.3, 7.4, 6.2]}}}, "fastest_reaction_by_r²SCAN+rVV10_at_250_C": {"equation": "aniline → NHPh* + H*, by N–H scission", "doubts": ["Some of these results are doubtful; see the notes after them."], "sort": "scission of its N–H bond", "lengths_at_its_top_Å": {"N–H, parting": 1.38}, "bader_charge_of_the_gas's_atoms_at_its_end_e": -1.82, "barrier_eV": {"r²SCAN+rVV10": 0.92, "rev-vdW-DF2": 0.89, "optB88-vdW": 0.91, "spread": "0.03 eV (3%)"}, "top_eV": {"r²SCAN+rVV10": -2.77, "rev-vdW-DF2": -2.31, "optB88-vdW": -2.0, "spread": "0.77 eV (28%)"}, "reaction_energy_eV": {"r²SCAN+rVV10": -3.94, "rev-vdW-DF2": -3.4, "optB88-vdW": -3.14, "spread": "0.80 eV (20%)"}, "vibrations": "calculated", "log10_prefactor_per_second_at_250_C": 13.5, "notes_on_the_results": {"doubts": ["By r²SCAN+rVV10 at 250 °C its H could return within a second, so its rate holds only if that H is carried off.", "Its reaction energy is that of a lower form of the product, to which no way was calculated."]}}, "log10_rate_of_the_fastest_reaction_per_site_per_second": {"r²SCAN+rVV10": [4.4, 5.3, 5.3], "rev-vdW-DF2": [4.8, 5.3, 5.3], "optB88-vdW": [4.5, 5.3, 5.3], "spread": [0.4, 0.0, 0.0]}, "other_reactions": [{"equation": "aniline → C₆H₆N* + H*, by C–H scission", "r²SCAN+rVV10": {"top_eV": -2.75, "reaction_energy_eV": -3.82}}]}, "chlorinated Si₃N₄": {"cell": "1.50 nm², 141 atoms before the gas, 1×1 k-points and 510 eV", "whole_molecule": {"held_by": "no bond or hydrogen bond, going by distances", "shortest_distances_Å": {"its N to the face's Cl": 3.28}, "bader_charge_of_the_bound_molecule_e": 0.02, "binding_energy_eV": {"r²SCAN+rVV10": -0.41, "rev-vdW-DF2": -0.36, "optB88-vdW": -0.51, "HSE06-D3(BJ)": -0.46, "ωB97M-V": -0.46, "spread": "0.15 eV (37%)"}, "vibrations": "calculated", "desorption": {"log10_rate_constant_per_second": {"r²SCAN+rVV10": [12.8, "at once", "at once"], "rev-vdW-DF2": ["at once", "at once", "at once"], "optB88-vdW": [11.6, 12.6, "at once"], "HSE06-D3(BJ)": [12.2, 13.0, "at once"], "ωB97M-V": [12.2, 13.0, "at once"]}}}, "fastest_reaction_by_r²SCAN+rVV10_at_250_C": {"equation": "Cl* + aniline → NHPh* + HCl", "sort": "condensation of its N–H with the face's Cl", "lengths_at_its_top_Å": {"Cl–Si, parting": 2.61, "H–N, parting": 1.02, "H–Cl, forming": 2.11, "N–Si, forming": 2.13}, "barrier_eV": {"r²SCAN+rVV10": 1.76, "rev-vdW-DF2": 1.65, "optB88-vdW": 1.69, "HSE06-D3(BJ)": 1.78, "ωB97M-V": 1.75, "spread": "0.13 eV (7%)"}, "top_eV": {"r²SCAN+rVV10": 1.34, "rev-vdW-DF2": 1.29, "optB88-vdW": 1.18, "HSE06-D3(BJ)": 1.31, "ωB97M-V": 1.29, "spread": "0.16 eV (12%)"}, "reaction_energy_with_the_by_product_in_the_gas_eV": {"r²SCAN+rVV10": 0.39, "rev-vdW-DF2": 0.38, "optB88-vdW": 0.29, "HSE06-D3(BJ)": 0.3, "ωB97M-V": 0.28, "spread": "0.11 eV (28%)"}, "the_same_with_the_product_settled_to_a_lower_form_which_the_rates_do_not_use_eV": {"r²SCAN+rVV10": 0.27, "rev-vdW-DF2": 0.3, "optB88-vdW": 0.18, "HSE06-D3(BJ)": 0.21, "ωB97M-V": 0.15, "spread": "0.15 eV (56%)"}, "desorption_barrier_of_the_by_product_eV": {"r²SCAN+rVV10": 0.31, "rev-vdW-DF2": 0.28, "optB88-vdW": 0.34, "HSE06-D3(BJ)": 0.32, "ωB97M-V": 0.3, "spread": "0.06 eV (19%)"}, "vibrations": "calculated", "log10_prefactor_per_second_at_250_C": 10.6}, "log10_rate_of_the_fastest_reaction_per_site_per_second": {"r²SCAN+rVV10": [-17.9, -14.6, -12.3], "rev-vdW-DF2": [-17.2, -14.1, -11.9], "optB88-vdW": [-15.9, -13.0, -11.0], "HSE06-D3(BJ)": [-17.5, -14.3, -12.1], "ωB97M-V": [-17.2, -14.1, -11.9], "spread": [2.0, 1.6, 1.3]}, "other_reactions": [{"equation": "aniline → NHPh* + H*, by N–H scission, opening one of the face's Si–N bonds", "doubts": ["Some of these results are doubtful; see the notes after them."], "r²SCAN+rVV10": {"top_eV": 2.35, "reaction_energy_eV": 0.95}, "notes_on_the_results": {"doubts": ["A stretch of its way has no located saddle, and a higher one may lie there."]}}]}}, "inhibitor_layers": {"W(110)": {"form": "a layer of C₆H₆N from aniline, held by N–W and C–W bonds (aniline → C₆H₆N* + ½ H₂)", "molecules_in_the_cell": 4, "molecules_per_nm2": 2.7, "height_Å": 3.5, "bonds_to_the_face": {"N–W": {"for_each_molecule": 2.0, "mean_Å": 2.21}, "C–W": {"for_each_molecule": 6.0, "mean_Å": 2.4}}, "share_of_the_face_hidden_from_above": 0.9, "widest_opening_from_above_Å": 1.9, "widest_opening_with_one_missing_Å": 4.2, "energy_of_adding_the_first_eV": {"r²SCAN+rVV10": -3.16, "rev-vdW-DF2": -2.84, "optB88-vdW": -2.62, "spread": "0.54 eV (17%)"}, "loss_by_H₂O": {"equation": "C₆H₆N* + H₂O → aniline + OH*", "doubts": ["Some of these results are doubtful; see the notes after them."], "note": "In r²SCAN+rVV10 its top is crossed far faster than this, and the rate is set by the escape of what leaves.", "vibrations": "calculated", "notes_on_the_results": {"doubts": ["The layer is crowded, in that its weakest molecule gains 1.6 eV less than a lone one in r²SCAN+rVV10. Any one molecule's loss can relieve that, so a fast loss may only thin the layer."]}}}, "chlorinated Si₃N₄": {"no_layer": "No layer was built, since by r²SCAN+rVV10 the whole molecule leaves within a second even at 100 °C, and no reaction that was found would leave a lasting product within an hour at 1 kPa and up to 400 °C."}}, "precursor_on_a_full_layer": {"W(110)": {"cell": "1.48 nm², with 136 atoms in the slab and its layer, 2×2 k-points and a cutoff of 510 eV", "whole_molecule": {"held_by": "no bond or hydrogen bond, going by distances", "shortest_distances_Å": {"its H to an inhibitor's H": 2.1}, "height_of_its_Hf_above_the_undisturbed_layer's_highest_heavy_atom_Å": 1.7, "bader_charge_of_the_bound_molecule_e": -0.01, "binding_energy_eV": {"r²SCAN+rVV10": -0.97, "rev-vdW-DF2": -0.82, "optB88-vdW": -1.12, "spread": "0.30 eV (31%)"}, "vibrations": "estimated", "desorption": {"log10_prefactor_per_second_at_250_C": 19.1, "log10_rate_constant_per_second": {"r²SCAN+rVV10": [8.8, 10.8, 12.1], "rev-vdW-DF2": [10.6, 12.3, "at once"], "optB88-vdW": [7.1, 9.4, 11.0], "spread": [3.5, 2.9, null]}}}, "fastest_reaction_by_r²SCAN+rVV10_at_250_C": {"equation": "Hf(NMe₂)₄ → C₈H₂₃HfN₄* + H*, by C–H scission", "doubts": ["Some of these results are doubtful; see the notes after them."], "sort": "scission of one of its C–H bonds", "lengths_at_its_top_Å": {"C–H, parting": 1.63}, "barrier_eV": {"r²SCAN+rVV10": 1.0, "rev-vdW-DF2": 1.15, "optB88-vdW": 1.25, "spread": "0.25 eV (25%)"}, "top_eV": {"r²SCAN+rVV10": 0.03, "rev-vdW-DF2": 0.33, "optB88-vdW": 0.13, "spread": "0.30 eV"}, "reaction_energy_eV": {"r²SCAN+rVV10": -0.86, "rev-vdW-DF2": -0.47, "optB88-vdW": -0.64, "spread": "0.39 eV (45%)"}, "vibrations": "estimated", "log10_prefactor_per_second_at_250_C": 11.6, "notes_on_the_results": {"doubts": ["By r²SCAN+rVV10 at 250 °C its H could return within a second, so its rate holds only if that H is carried off.", "Its saddle wasn't followed down to the reactants and the products.", "The search moved inhibitors by up to 1.9 Å across the face, and the energies include that. No barrier to those moves was calculated, so the layer may block more than this shows."]}}, "log10_rate_of_the_fastest_reaction_per_site_per_second": {"r²SCAN+rVV10": [-2.8, -3.0, -3.0], "rev-vdW-DF2": [-6.4, -5.9, -5.5], "optB88-vdW": [-4.0, -4.0, -3.9], "spread": [3.6, 2.9, 2.5]}, "other_reactions": [{"equation": "Hf(NMe₂)₄ → Hf(NMe₂)₃* + NMe₂*", "doubts": ["Some of these results are doubtful; see the notes after them."], "r²SCAN+rVV10": {"top_eV": 0.53, "reaction_energy_eV": -0.54}, "notes_on_the_results": {"doubts": ["At 250 °C its product mostly falls back.", "The search moved inhibitors by up to 2.3 Å across the face, and the energies include that. No barrier to those moves was calculated, so the layer may block more than this shows."]}}, {"equation": "[C₆H₅N]H* + Hf(NMe₂)₄ → [C₆H₅N]Hf(NMe₂)₃* + HNMe₂, where the inhibitor's group is in square brackets", "r²SCAN+rVV10": {"reaction_energy_with_the_by_product_in_the_gas_eV": -0.62}}]}}, "precursor_on_a_layer_with_one_molecule_missing": {"W(110)": {"cell": "1.48 nm², with 123 atoms in the slab and its layer, 2×2 k-points and a cutoff of 510 eV", "whole_molecule": {"held_by": "hydrogen bonding of its N to an inhibitor's H", "shortest_distances_Å": {"its N to an inhibitor's H": 2.35}, "height_of_its_Hf_above_the_undisturbed_layer's_highest_heavy_atom_Å": 2.6, "bader_charge_of_the_bound_molecule_e": -0.05, "binding_energy_eV": {"r²SCAN+rVV10": -1.08, "rev-vdW-DF2": -0.88, "optB88-vdW": -1.17, "spread": "0.29 eV (27%)"}, "vibrations": "estimated", "desorption": {"log10_prefactor_per_second_at_250_C": 19.1, "log10_rate_constant_per_second": {"r²SCAN+rVV10": [7.6, 9.8, 11.3], "rev-vdW-DF2": [10.0, 11.7, 12.9], "optB88-vdW": [6.4, 8.9, 10.5], "spread": [3.6, 2.8, 2.4]}}}, "fastest_reaction_by_r²SCAN+rVV10_at_250_C": {"equation": "[C₆H₅N]H* + Hf(NMe₂)₄ → [C₆H₅N]Hf(NMe₂)₃* + HNMe₂, where the inhibitor's group is in square brackets", "sort": "an attack at the inhibitor's own N–H", "lengths_at_its_top_Å": {"N–H, parting": 1.43, "H–N, forming": 1.23, "Hf–N, forming": 3.92}, "barrier_eV": {"r²SCAN+rVV10": 0.61, "rev-vdW-DF2": 0.56, "optB88-vdW": 0.63, "spread": "0.07 eV (11%)"}, "top_eV": {"r²SCAN+rVV10": -0.47, "rev-vdW-DF2": -0.31, "optB88-vdW": -0.54, "spread": "0.23 eV (49%)"}, "reaction_energy_with_the_by_product_in_the_gas_eV": {"r²SCAN+rVV10": -1.25, "rev-vdW-DF2": -0.98, "optB88-vdW": -1.15, "spread": "0.27 eV (22%)"}, "desorption_barrier_of_the_by_product_eV": "The products lie under 0.1 eV higher apart than where the path ended, which may be a strained state.", "vibrations": "estimated", "log10_prefactor_per_second_at_250_C": 11.6}, "log10_rate_of_the_fastest_reaction_per_site_per_second": {"r²SCAN+rVV10": [2.6, 1.4, 0.6], "rev-vdW-DF2": [0.8, -0.1, -0.6], "optB88-vdW": [3.4, 2.1, 1.2], "spread": [2.6, 2.2, 1.8]}, "other_reactions": [{"equation": "Hf(NMe₂)₄ → C₈H₂₃HfN₄* + H*, by C–H scission", "r²SCAN+rVV10": {"top_eV": -0.4, "reaction_energy_eV": -1.73}}]}}, "comparison": {"about": "These are calculated steps on ideal slabs, and no forecast of whether or where a film grows, even where the methods agree. A rule that we built on such steps called 22 of 50 published cases of selective deposition rightly (44%), where always saying “no selectivity” gets 25. What follows comes from the same states as the rates above. The precursor's uptake is how often an empty site gains it for at least a second. Where the bound molecule stays that long, every collision is assumed to count, less any that a calculated saddle before that state turns back. Otherwise it's the collisions times the chance of its likeliest reaction that leaves its central atom there. It has a range where a product can fall back or carry that atom off, or where the whole molecule, if it ignored its neighbours, would fill most sites but leaves within a second, as the further step that uses that state up takes a second or no time. Where r²SCAN+rVV10 has a by-product leave within that second, its calculated exit is the further step, and gives no range. By our own criterion the inhibitor stays where a lone molecule takes the layer's form within 100 s at 100 Pa, and then can't return to the gas within a second. A form that loses an H to a metal, or an acidic one to a bare metallic nitride's N or a metal's adsorbed O (whose hop to the metal is assumed), stays instead unless it's over 0.2 eV uphill in free energy, with that H adsorbed or gone as H₂ at 0.1 Pa, and always where we lack the H's energy. The layer is then taken to be complete, unless heat removes one of its molecules, or takes one over the top of a scission on a metal (other than a β hydrogen's), within a second, which may only thin it, and the precursor then has no rate. Nor has it where a form that wouldn't last crosses such a top, or loses one of two fragments other than H, sooner than it returns to the gas. Otherwise, where no form stays the surface is taken to be clean, though a few molecules may still break there, and where only another form does, whose layer wasn't calculated, the precursor has no rate. A layer is full by our own cut-off on what a further molecule gains, and a missing molecule's site is as it was before the inhibitor came. Further bonds, cross-links and reactions of a molecule's leftover ligands are left out, and only a few sorts of loss were searched. A form that has given off a by-product is assumed not to return, though on a hydroxylated oxide it might, by taking a neighbouring OH's proton.", "the_inhibitor's_fate": {"W(110)": {"note": "These leave out its decomposition, which has no calculated rate.", "r²SCAN+rVV10": ["stays unless it decomposes", "stays unless it decomposes", "stays unless it decomposes"], "rev-vdW-DF2": ["stays unless it decomposes", "stays unless it decomposes", "stays unless it decomposes"], "optB88-vdW": ["stays unless it decomposes", "stays unless it decomposes", "stays unless it decomposes"]}, "chlorinated Si₃N₄": {"r²SCAN+rVV10": ["reacts too slowly to stay", "reacts too slowly to stay", "reacts too slowly to stay"], "rev-vdW-DF2": ["reacts too slowly to stay", "reacts too slowly to stay", "reacts too slowly to stay"], "optB88-vdW": ["reacts too slowly to stay", "reacts too slowly to stay", "reacts too slowly to stay"], "HSE06-D3(BJ)": ["reacts too slowly to stay", "reacts too slowly to stay", "reacts too slowly to stay"], "ωB97M-V": ["reacts too slowly to stay", "reacts too slowly to stay", "reacts too slowly to stay"]}}, "at_250_C": {"the inhibitor": "By r²SCAN+rVV10, on W(110) the inhibitor stays unless it decomposes, and on chlorinated Si₃N₄ it reacts too slowly to stay. On W(110) no rate is given for the layer's loss by heat.", "without the inhibitor": "By r²SCAN+rVV10, on W(110) the precursor binds by 4.0 eV and stays, and is assumed to be taken up at every collision, which is an upper limit, as any barrier on its way in is left out. On chlorinated Si₃N₄ the precursor soon desorbs, and has no reaction, as far as our few DFT runs show, that leaves its central atom there."}}, "run_times": {"about": "Measured hours of all the calculations that this pair draws on, most of which other records share. A card is a GPU.", "programs": ["dft", "dft", "PET-MAD-S 1.6.0", "dft-python", "simple-dftd3 1.7"], "r²SCAN+rVV10": {"core_hours": 1116.77}, "rev-vdW-DF2": {"core_hours": 136.63}, "optB88-vdW": {"core_hours": 146.59}, "HSE06-D3(BJ)": {"core_hours": 34.6}, "ωB97M-V": {"core_hours": 92.07, "card_hours": 0.01}, "searches, and other runs": {"core_hours": 585.17, "card_hours": 0.32}}}